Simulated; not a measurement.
{"formula": "BaMgPF", "space_group": "P4/nmm", "property": "dielectric response", "method": {"name": "r²SCAN perturbation theory, at 0 K", "program": "dft", "known_error": "In our tests against measurements, in r²SCAN, electronic permittivities of main-group and closed-shell compounds were typically 4% too high (65 crystals), and static ones under 20 were 4% off (85, mostly measured at room temperature)."}, "notes": ["The indices and the reflectance, at normal incidence, hold well below the gap and above the vibrations, and the polarisability is by Clausius and Mossotti's relation. A single permittivity is a mean over directions, and the single index and the reflectance follow from the mean electronic permittivity. The principal indices are listed lowest first, and the birefringence is their spread.", "Tensors have x along a and y in the plane of a and b, and a Born tensor is that of the atom at its site's listed position, with a row for each direction of the field.", "The listed frequencies are harmonic, at Γ and transverse, with each degenerate set given once. Stability away from Γ wasn't calculated.", "The remaining notes are on the crystal's structure and ground state.", "The gap in r²SCAN is typically 20 to 30% too narrow, by our tests."], "caution": "Some of these results are doubtful; see the notes after them.", "structure": {"origin_choice": 2, "cell": {"a": 4.319, "c": 9.518}, "sites": [["Ba", "2c", 0.25, 0.25, 0.3404], ["Mg", "2a", 0.75, 0.25, 0], ["P", "2c", 0.25, 0.25, 0.8478], ["F", "2b", 0.75, 0.25, 0.5]], "relaxed_in": "r²SCAN", "starting_structure": "a calculated one, made by putting other elements into a structure from the Materials Project or the Crystallography Open Database and relaxing it with the learned potential PET-OMat"}, "values": {"static_permittivity": 13.2, "electronic_permittivity": 5.08, "ionic_permittivity": 8.17, "refractive_index": 2.25, "principal_refractive_indices": [2.061, 2.344, 2.344], "birefringence": 0.283, "reflectance_below_the_gap": 0.148, "electronic_polarisability_Å3_per_formula_unit": 12.2, "static_permittivity_tensor": [[13.6, 0, 0], [0, 13.6, 0], [0, 0, 12.5]], "electronic_permittivity_tensor": [[5.49, 0, 0], [0, 5.49, 0], [0, 0, 4.25]], "born_charges_e": [{"site": "Ba", "mean": 2.92, "tensor": [[2.67, 0, 0], [0, 2.67, 0], [0, 0, 3.42]]}, {"site": "Mg", "mean": 1.42, "tensor": [[1.82, 0, 0], [0, 1.82, 0], [0, 0, 0.62]]}, {"site": "P", "mean": -2.61, "tensor": [[-3.07, 0, 0], [0, -3.07, 0], [0, 0, -1.71]]}, {"site": "F", "mean": -1.73, "tensor": [[-1.42, 0, 0], [0, -1.42, 0], [0, 0, -2.33]]}], "infrared_active_frequencies_cm-1": [78, 112, 203, 252, 285, 375], "permittivity_that_each_adds": [2.14, 1.69, 1.44, 1.05, 1.84, 0.01], "other_optical_frequencies_cm-1": [81, 132, 205, 214, 223, 252, 260, 324], "highest_polar_longitudinal_frequency_cm-1": 379}, "ground_state": {"method": "r²SCAN", "program": "dft", "energy_above_hull_meV_per_atom": 0, "magnetic_order": "none"}, "notes_on_the_results": {"notes": ["The k-mesh may be coarse for the vibrations. It wasn't refined further, since a small error in their forces would change the static permittivity by under 4%.", "Of the 8.17 that the ions add to the mean permittivity, 2.14 comes from the vibration at 78 cm⁻¹ (kinetic energy 39% P, 35% Mg and 24% Ba), 1.84 from that at 285 cm⁻¹ (53% Mg and 47% P) and 1.69 from that at 112 cm⁻¹ (49% P, 29% Ba and 21% Mg). The polar vibrations' mean frequency, weighted by what each adds and taken over inverse squares, is 120 cm⁻¹.", "The lowest optical vibration's kinetic energy is 39% P, 35% Mg and 24% Ba, and the highest one's 54% Mg and 36% P.", "The structure's symmetry forbids piezoelectricity."]}, "run_times": {"this_property": ["r²SCAN DFPT Γ-point phonons, permittivity and Born charges with their ground state (8 atoms, 100 k-points, further k-points of its own for the field's response): 24 s on 16 vCPUs (AMD EPYC)."]}}